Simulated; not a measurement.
{"formula": "ScMg2Zn", "space_group": "I4/mmm", "property": "relaxed structure and formation energy", "method": {"name": "r²SCAN", "program": "dft", "known_error": "On alloys and other crystals with few anions or none in our tests, it missed measured formation enthalpies by 0.05 eV per atom and volumes by 1.5% on average. Its competing phases and elements may have used any of our builds. Put on one zero, their energies agreed within 0.13 meV per atom in nine of ten, but about one magnetic run in fifty ended in another state."}, "notes": ["A learned potential took the relaxation's first steps, and DFT finished it. No distortion of lower symmetry was looked for, except any that an order of spins or orbitals brings, so the crystal may be unstable against one.", "The hull is built from a list of measured and predicted phases of these elements, in the same method. Most of those were relaxed by a learned potential and then loosely by DFT, which in a few left the potential's cell as it was.", "In our tests the cohesive energies of 22 transition metals missed by 0.4 eV per atom on average, and a compound carries its elements' errors in proportion.", "The states at the Fermi level are averaged over about 0.1 eV.", "A label such as Mg1 counts that element's sites, in the structure's order.", "The formation energy is relative to hcp Sc (ferromagnetic in r²SCAN, unlike the real metal; the moments lower that metal by about 40 meV per Sc atom), hcp Mg and hcp Zn.", "Our list of phases has no other structure of this formula, so none was compared."], "values": {"formation_energy_eV_per_atom": -0.192, "energy_above_hull_meV_per_atom": 12, "cohesive_energy_eV_per_atom": 2.42, "band_gap_eV": 0.0, "states_at_fermi_level_per_eV_per_atom": 0.4, "unenhanced_sommerfeld_coefficient_mJ_per_K2_per_mol_of_atoms": 0.93, "density_g_per_cm3": 3.27, "volume_Å3_per_atom": 20.2, "magnetic_order": "none", "dimensions_of_bonding": 3, "is_polar": false, "nearest_neighbours_Å": {"Sc–Zn": 2.79, "Mg–Zn": 2.83, "Mg–Mg": 3.17}, "neighbours": {"Sc": "4 Zn at 2.79 Å and 9 Mg (4 at 3.22, 4 at 3.23 and 1 at 3.29 Å)", "Mg1": "8 Mg (4 at 3.17 and 4 at 3.22 Å) and 4 Sc at 3.23 Å [cuboctahedron]", "Mg2": "4 Zn at 2.83 Å, 4 Mg at 3.17 Å and 5 Sc (4 at 3.22 and 1 at 3.29 Å)", "Zn": "4 Sc at 2.79 Å, 4 Mg at 2.83 Å and 4 Zn at 3.22 Å"}, "lowest_mixture_of_other_formulas": [{"formula": "ScZn", "space_group": "Pm-3m", "share_of_atoms": 0.5, "formation_energy_eV_per_atom": -0.407, "structure_is_from": "the Materials Project"}, {"formula": "Mg", "share_of_atoms": 0.5}], "energy_above_that_mixture_meV_per_atom": 12}, "structure": {"cell": {"a": 4.556, "c": 15.569}, "sites": [["Sc", "4e", 0, 0, 0.147], ["Mg", "4c", 0, 0.5, 0], ["Mg", "4e", 0, 0, 0.358], ["Zn", "4d", 0, 0.5, 0.25]], "relaxed_in": "r²SCAN", "before_relaxation": {"source": "a calculated one from the Alexandria database", "space_group": "I4/mmm", "cell": {"a": 4.582, "c": 15.575}, "sites": [["Sc", "4e", 0, 0, 0.1455], ["Mg", "4c", 0, 0.5, 0], ["Mg", "4e", 0, 0, 0.3583], ["Zn", "4d", 0, 0.5, 0.25]]}}, "notes_on_the_results": {"notes": ["The relaxed crystal is itself among the listed phases, one from Alexandria.", "No lower state came from starting with parallel or opposed spins."]}, "run_times": {"relaxation_and_ground_state": ["The learned potential PET-MAD, first guess at the structure, which DFT may not use (8 atoms): 9 s on 4 vCPUs (Intel Xeon).", "r²SCAN single point, 12 runs: from 4 s (8 atoms, 243 k-points, light settings) to 74 s (16 atoms, 128 k-points, spin-polarised, light settings) on 4 vCPUs, summing to 3.5 min.", "r²SCAN relaxation (8 atoms, 243 k-points, 7 steps): 18 s on 4 vCPUs (Intel Xeon 6975P-C).", "r²SCAN single point with band energies (8 atoms, 288 k-points, bands at 128 k-points): 14 s on 4 vCPUs (Intel Xeon 6975P-C).", "Together these used 17 vCPU-minutes."]}}